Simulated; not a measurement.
{"property": "how strain changes a hop's barrier", "host": "fluorite-type CaF2", "formula": "CaF2", "defect": "an interstitial Cr", "symbol": "Cr_i", "method": "Plane-wave PAW DFT, in a supercell of 120 sites with one k-point away from Γ, Gaussian smearing of 0.01 eV and no symmetry, at 0 K and without vibrations, dispersion or spin–orbit coupling. The starts are the lowest form and the highest saddle of the lowest path for long-range travel that a search with elastic bands had found in r²SCAN, without strain and with an older build. r²SCAN relaxed the atoms to 0.005 eV/Å without strain, and to 0.01 at each strain of the series. The saddle, to twice those forces, came from a minimum-mode search that tested its curvature and order once but not its ends, and was mostly followed by relaxations across that mode and our own Newton steps along it. HSE06 and PBEsol each moved the atoms again, without strain. Each method has its own lattice and elastic constants, and its cutoff's middle is 570 eV in r²SCAN, 510 eV in HSE06 and 510 eV in PBEsol. Each relaxed cell was searched for lower electronic states, with an open shell's net spin held. A strained one starts from the unstrained structure and magnetic order, so another form may come lower under strain. Dipoles come from the stress less the perfect supercell's, averaged over the defect's own symmetry. Charged formation energies have Kumagai and Oba's correction, with r²SCAN's static permittivity and its slope in the strain. Their dipoles take the band edge's own slope, in place of the program's estimated offset. A barrier is a plain difference of energies.", "known_error": "This kind missed its check against measurements. The main methods missed five measured migration volumes, all small, by 93% of their mean size on average. Only one was in a host with a gap, germanium, where r²SCAN has the right sign but over twice the size. No saddle's anisotropy was checked. A migration volume can depend on the supercell's size, mostly in oxides and Ge. In r²SCAN a larger supercell changed 13 of 77 migration volumes by over 10% and 0.5 Å³, with a median of 19% among those. Ten of them were among the 32 in oxides, and two among the five in Ge.", "definitions": "Strain and stress are positive in tension. The conventional cell's a lies along x and its b in the plane of x and y, and tensors are listed as xx, yy, zz, yz, xz and xy. The elastic dipole is minus the formation energy's slope in the strain, with the atoms' chemical potentials fixed. The relaxation volume is that energy's slope in the pressure, where 1 Å³ is 6.24 meV/GPa. It's the crystal's change of volume at a fixed number of sites. An atom's listed neighbours are only its nearest, and may leave out bonds that are over about a tenth longer. A charged defect's values depend on where its electrons go, and have the Fermi level tied to the valence band's top unless they name the conduction band. Where a strain splits either edge, dipoles and slopes take its mean. The barrier is the saddle's energy over the lowest form's, which needn't lie beside it, and leaves out the defect's formation. The migration dipole is the saddle's less the mean over the lowest form's orientations, and a positive migration volume means that pressure raises the barrier. Under biaxial strain the crystal is a film on the named plane with a free face, and under uniaxial stress a bar along the named direction with free sides, both by linear elasticity. Slopes are for the printed orientation under each equivalent plane or direction. The series takes at each sign the one that lowers the energy most, as if the defect could turn, and does so for the form and the saddle separately, so it gives the easiest copy of this hop, which needn't be enough for long-range travel. The barrier's slopes hold only while a strain splits the lowest form's orientations by less than kT.", "notes": ["In the search its energy depended noticeably on the supercell's size.", "This charge needn't be the stable one at a given Fermi level.", "All the methods share a supercell and k-point that needn't have the host's symmetry. Where an unpaired electron has nearly equal orbitals to choose from, that can pick one or turn the dipole."], "host_crystal": {"space_group": "Fm-3m", "a_b_c_Å": {"r²SCAN": [5.438, 5.438, 5.438], "HSE06": [5.468, 5.468, 5.468], "PBEsol": [5.42, 5.42, 5.42]}, "volume_per_atom_Å3": {"r²SCAN": 13.4, "HSE06": 13.62, "PBEsol": 13.27}, "bulk_modulus_GPa": {"r²SCAN": 89, "HSE06": 83, "PBEsol": 86}, "elastic_constants_in_r²SCAN_GPa": {"C11": 172, "C12": 48, "C44": 35}, "band_gap_eV": {"r²SCAN": 8.03, "HSE06": 9.34, "PBEsol": 7.24}, "gap_under_pressure_meV_per_GPa": {"r²SCAN": 67.1, "HSE06": 76.0, "PBEsol": 67.5}}, "lowest_form": {"charge": 1, "net_spin_μB": 5, "structure_in_r²SCAN": {"point_group_within_0.04_Å": "m-3m", "in_words": "One Cr lies between the sites, with 8 F at 2.34 Å and 6 Ca at 2.89 Å. The largest moments, in μB, are 4.32 on Cr.", "nearest_atoms_Å": ["Cr 0.00 0.00 0.00", "F 1.35 -1.35 1.35", "F 1.35 1.35 1.35", "F -1.35 -1.35 -1.35", "F -1.35 1.35 -1.35", "F -1.35 -1.35 1.35", "F 1.35 -1.35 -1.35", "F -1.35 1.35 1.35", "F 1.35 1.35 -1.35", "Ca 2.89 0.00 0.00", "Ca -2.89 0.00 0.00", "Ca 0.00 2.89 0.00", "Ca 0.00 0.00 -2.89", "Ca 0.00 0.00 2.89", "Ca 0.00 -2.89 0.00"]}, "Bader_charges_and_volumes_in_r²SCAN": "Cr +0.98 e and 11.0 Å³; the perfect host's Ca +1.69 e and 11.3 Å³; the perfect host's F -0.85 e and 14.4 Å³", "elastic_dipole_eV": {"r²SCAN": [7.6, 7.6, 7.6, 0.0, 0.0, 0.0], "HSE06": [7.3, 7.3, 7.3, 0.0, 0.0, 0.0], "PBEsol": [7.4, 7.4, 7.4, 0.0, 0.0, 0.0]}, "relaxation_volume_Å3": {"r²SCAN": 13.6, "HSE06": 14.0, "PBEsol": 13.7}, "relaxation_volume_with_the_Fermi_level_at_the_conduction_band_Å3": {"r²SCAN": 24.4, "HSE06": 26.2, "PBEsol": 24.6}}, "saddle": {"charge": 1, "net_spin_μB": 5, "structure_in_r²SCAN": {"point_group_within_0.04_Å": "1", "in_words": "One Cr has 2 F at 1.90 to 1.94 Å and 2 Ca at 2.55 to 2.60 Å, and lies 1.04 Å from a site of F, which in the perfect crystal has 4 neighbours at a mean 2.35 Å. One F has 1 Cr at 1.90 Å and 2 Ca at 2.27 Å, and lies 1.01 Å from a site of F, which in the perfect crystal has 4 neighbours at a mean 2.35 Å. The host's other largest moves are Ca by 0.69 Å, Ca by 0.58 Å, F by 0.52 Å and F by 0.43 Å. The largest moments, in μB, are 4.26 on Cr, 0.16 on Ca and 0.11 on Ca.", "nearest_atoms_Å": ["F 0.31 0.29 -0.85", "Cr -0.31 -0.29 0.85", "F -0.57 -0.57 2.75", "Ca 1.20 -1.61 -1.70", "Ca -1.60 1.19 -1.70", "Ca -2.05 -2.06 1.42", "Ca 1.53 1.53 1.11", "F -3.21 -3.24 2.74"]}, "Bader_charges_and_volumes_in_r²SCAN": "Cr +0.93 e and 15.6 Å³; F -0.80 e and 12.0 Å³", "elastic_dipole_eV": {"r²SCAN": [14.3, 14.1, 16.0, -1.9, -1.8, 6.3], "HSE06": [14.4, 14.2, 16.4, -1.4, -1.2, 7.0], "PBEsol": [14.0, 13.7, 15.4, -1.7, -1.5, 6.0]}, "relaxation_volume_Å3": {"r²SCAN": 26.5, "HSE06": 28.8, "PBEsol": 26.6}, "relaxation_volume_with_the_Fermi_level_at_the_conduction_band_Å3": {"r²SCAN": 37.2, "HSE06": 41.0, "PBEsol": 37.5}}, "hop": {"largest_moves_between_its_ends": "Cr by (-2.7, 2.7, 0.0) Å", "barrier_eV": {"r²SCAN": 1.58, "HSE06": 1.52, "PBEsol": 1.42}, "migration_dipole_eV": {"r²SCAN": [6.7, 6.5, 8.4, -1.9, -1.8, 6.3], "HSE06": [7.1, 6.9, 9.1, -1.4, -1.2, 7.0], "PBEsol": [6.6, 6.3, 8.0, -1.7, -1.5, 6.0]}, "migration_volume_Å3": {"r²SCAN": 12.9, "HSE06": 14.8, "PBEsol": 12.9}, "slopes_of_the_barrier": {"meV_per_%_of_biaxial_strain": {"(0 0 1)": {"r²SCAN": -84, "HSE06": -92, "PBEsol": -84}, "(0 1 0)": {"r²SCAN": -115, "HSE06": -127, "PBEsol": -110}, "(1 0 0)": {"r²SCAN": -111, "HSE06": -123, "PBEsol": -107}}, "meV_per_%_of_strain_under_uniaxial_stress": {"[1 1 0]": {"r²SCAN": -115, "HSE06": -127, "PBEsol": -111}, "[1 -1 0]": {"r²SCAN": 70, "HSE06": 80, "PBEsol": 68}, "[1 0 -1]": {"r²SCAN": -56, "HSE06": -51, "PBEsol": -51}, "[0 1 1]": {"r²SCAN": -1, "HSE06": -11, "PBEsol": -2}, "[1 0 1]": {"r²SCAN": -5, "HSE06": -14, "PBEsol": -6}, "[0 1 -1]": {"r²SCAN": -58, "HSE06": -53, "PBEsol": -52}}}, "classical_rates_with_an_assumed_prefactor_of_1e13_per_s": {"at_400_°C": {"log10_of_hops_per_s": {"r²SCAN": 1.1, "HSE06": 1.6, "PBEsol": 2.4}, "factor_at_1_GPa_of_pressure": {"r²SCAN": 0.25, "HSE06": 0.2, "PBEsol": 0.25}, "range_of_the_methods_in_decades": 1.3}}}, "agreement_of_the_methods": "Each of the defect's volumes and slopes has 3 methods. Of the 14 that aren't close to zero, they agree on every sign, and their range is a median 11% of the largest size.", "series_in_r²SCAN": {"hydrostatic_pressure": {"volume_change_%": [-1.5, 0.0, 1.5], "pressure_GPa": [1.39, 0.0, -1.29], "lowest_form": {"mean_distance_from_Cr_to_its_8_nearest_F_Å": [2.327, 2.337, 2.346]}, "saddle": {"mean_distance_from_Cr_to_its_2_nearest_F_Å": [1.916, 1.918, 1.92]}, "barrier_eV": [1.692, 1.585, 1.476]}, "biaxial_strain_on_(0 0 1)_unless_another_is_named": {"strain_%": [-2.0, -1.0, 0.0, 1.0, 2.0], "stress_GPa": [-4.1, -1.99, 0.0, 1.87, 3.64], "volume_change_per_unit_strain": 1.44, "lowest_form": {"mean_distance_from_Cr_to_its_8_nearest_F_Å": [2.319, 2.328, 2.337, 2.346, 2.356]}, "saddle": {"plane": ["(0 0 1)", "(0 0 1)", null, "(0 1 0)", "(0 1 0)"], "mean_distance_from_Cr_to_its_2_nearest_F_Å": [1.917, 1.917, 1.918, 1.919, 1.922]}, "barrier_eV": [1.729, 1.663, 1.585, 1.465, 1.334]}, "uniaxial_stress_along_[1 1 0]_unless_another_is_named": {"strain_%": [-1.0, 0.0, 1.0], "stress_GPa": [-1.04, 0.0, 1.02], "volume_change_per_unit_strain": 0.38, "lowest_form": {"mean_distance_from_Cr_to_its_8_nearest_F_Å": [2.335, 2.337, 2.34]}, "saddle": {"direction": ["[1 -1 0]", null, "[1 1 0]"], "mean_distance_from_Cr_to_its_2_nearest_F_Å": [1.913, 1.918, 1.914]}, "barrier_eV": [1.516, 1.585, 1.472]}}, "run_times": ["r²SCAN relaxation and search for lower states of the perfect supercell, in the DFT code (120 atoms): 142 s on 8 vCPUs (AMD EPYC).", "r²SCAN relaxation and search for lower states, in the DFT code (121 atoms): 214 s on 8 vCPUs (AMD EPYC 9755).", "r²SCAN relaxations and searches for lower states under strain of the perfect supercell, in the DFT code, 5 runs (120 atoms): 189 to 493 s each on 8 vCPUs (AMD EPYC).", "r²SCAN relaxations and searches for lower states under strain, in the DFT code (121 atoms): 2,022 s on 8 vCPUs (AMD EPYC 9755).", "r²SCAN saddle search and search for lower states, in the DFT code (121 atoms): 1,397 s on 8 vCPUs (AMD EPYC 9755).", "r²SCAN saddle searches and searches for lower states under strain, in the DFT code (121 atoms): 1,899 s on 8 vCPUs (AMD EPYC 9755).", "HSE06 relaxation and search for lower states of the perfect supercell, in the DFT code (120 atoms): 22 s on one H200.", "HSE06 relaxation and search for lower states, in the DFT code (121 atoms): 23 s on one H100.", "HSE06 saddle search and search for lower states, in the DFT code (121 atoms): 26 s on one H100.", "PBEsol relaxation and search for lower states of the perfect supercell, in the DFT code (120 atoms): 75 s on 8 vCPUs (AMD EPYC).", "PBEsol relaxation and search for lower states, in the DFT code (121 atoms): 186 s on 8 vCPUs (AMD EPYC 9755).", "PBEsol saddle search and search for lower states, in the DFT code (121 atoms): 158 s on 8 vCPUs (AMD EPYC 9755)."]}